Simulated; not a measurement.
{"formula": "Ti2Ni3CuAl2", "space_group": "P3m1", "property": "electric field gradients and quadrupole couplings", "method": {"name": "r²SCAN", "program": "our DFT code", "known_error": "In our tests on 74 crystals, 83 quadrupole couplings of various elements lay typically 10% from the measured ones, and within 25% four times in five, though small ones can be far off."}, "notes": ["The gradients are for atoms at rest. Vzz is the tensor's principal value of largest size. A coupling is the size of eQVzz/h, for the isotope's tabulated quadrupole moment Q (Stone, IAEA, INDC(NDS)-0833, 2021). A site's number counts its element's sites in the structure's order."], "caution": "Some of these results are doubtful; see the notes after them.", "structure": {"cell": {"a": 4.02, "c": 7.579}, "sites": [["Ti", "1a", 0, 0, 0], ["Ti", "1b", "1/3", "2/3", 0.4851], ["Ni", "1a", 0, 0, 0.3282], ["Ni", "1a", 0, 0, 0.661], ["Ni", "1b", "1/3", "2/3", 0.153], ["Cu", "1b", "1/3", "2/3", 0.8272], ["Al", "1c", "2/3", "1/3", 0.2441], ["Al", "1c", "2/3", "1/3", 0.7225]], "relaxed_in": "r²SCAN", "starting_structure": "a calculated one from the Open Quantum Materials Database"}, "values": {"sites": {"Ti1": {"Vzz_1e21_V_per_m2": -5.17, "asymmetry": 0.0, "isotope": "49Ti", "quadrupole_coupling_size_MHz": 30.9, "highest_NQR_line_MHz": 6.61}, "Ti2": {"Vzz_1e21_V_per_m2": -4.25, "asymmetry": 0.0, "isotope": "49Ti", "quadrupole_coupling_size_MHz": 25.4, "highest_NQR_line_MHz": 5.43}, "Ni1": {"Vzz_1e21_V_per_m2": -1.3, "asymmetry": 0.0, "isotope": "61Ni", "quadrupole_coupling_size_MHz": 5.1, "highest_NQR_line_MHz": 2.55}, "Ni2": {"Vzz_1e21_V_per_m2": -0.5, "asymmetry": 0.0, "isotope": "61Ni", "quadrupole_coupling_size_MHz": 1.98, "highest_NQR_line_MHz": 0.988}, "Ni3": {"Vzz_1e21_V_per_m2": -1.72, "asymmetry": 0.0, "isotope": "61Ni", "quadrupole_coupling_size_MHz": 6.73, "highest_NQR_line_MHz": 3.37}, "Cu": {"Vzz_1e21_V_per_m2": -2.28, "asymmetry": 0.0, "Vzz_axis": "along c (along its bonds to Ni and Ti)", "isotope": "63Cu", "quadrupole_coupling_size_MHz": 12.2, "highest_NQR_line_MHz": 6.08}, "Al1": {"Vzz_1e21_V_per_m2": 4.38, "asymmetry": 0.0, "isotope": "27Al", "quadrupole_coupling_size_MHz": 15.5, "highest_NQR_line_MHz": 4.66}, "Al2": {"Vzz_1e21_V_per_m2": 4.91, "asymmetry": 0.0, "isotope": "27Al", "quadrupole_coupling_size_MHz": 17.4, "highest_NQR_line_MHz": 5.22}}}, "ground_state": {"method": "r²SCAN", "program": "our DFT code", "energy_above_hull_meV_per_atom": 61, "magnetic_order": "none"}, "notes_on_the_results": {"notes": ["By Löwdin's projections, Cu's d orbitals hold 9.66 electrons, and dxy + dx²−y² − (dxz + dyz)/2 − dz² is 0.00, with z along the axis of Vzz. These counts move charge from anions to cations, so they compare only between sites with like neighbours, and to about 0.03 electron. A positive imbalance makes Vzz more positive, but uneven p orbitals, which aren't counted, often outweigh it.", "The gradient at Ni1, Ni2 and Ni3 is less sure than the known error says. In our repeats of gradients over 0.3 × 10²¹ V/m² that passed our other checks, our DFT code's and VASP's sizes differed by over a quarter at 17 of 48 sites of Ni and 12 of 44 of Ir, against 4% of all others.", "At Ti1, Ti2, Ni1, Ni2, Ni3, Al1 and Al2, a coarser mesh of k-points may change the gradient by up to a quarter, or by 0.04 × 10²¹ V/m² where it is small."]}, "run_times": {"this_property": ["Our DFT code, r²SCAN single point with electric field gradients, 2 runs (8 atoms): 27 s (2,187 k-points) and 44 s (4,400 k-points) on 16 vCPUs (AMD EPYC).", "Our DFT code, r²SCAN single point (8 atoms, 1,029 k-points): 59 s on 4 vCPUs (AMD EPYC).", "Together these used 23 vCPU-minutes."]}}